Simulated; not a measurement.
{"formula": "Ba2InGaO5", "space_group": "Imma", "property": "point defect", "of": {"defect": "K on Ba's site"}, "method": {"name": "r²SCAN supercell at one k-point, searched from several starting structures in PBEsol, corrected for its size, and set against HSE06's band edges", "program": "VASP 6.6.1, with our DFT code for the band edges and the permittivity, and pydefect 0.10.1 for the correction", "known_error": "Twenty-four acceptors' levels were 0.26 eV from measured ones on average, and mostly too deep, and localised holes were up to 0.8 eV too deep; formation energies were 0.5 eV off for Schottky and Frenkel pairs, nearly all in halides, and a like calculation of neutral oxygen vacancies was 0.8 eV off."}, "notes": ["Charges from +3 to −1 were calculated, in a supercell of 90 atoms whose images lie 12.2 Å apart. There, at one mean-value k-point, away from Γ, VASP relaxed 17 defect structures with PBEsol, and then, with r²SCAN, the best at each charge that the defect held. A relaxation stops, often at its first step in the second functional, once it is predicted to gain under 4 meV more in the first or 8 meV in the second, and that gain is counted. One that runs out of steps may have up to 50 meV left. The size correction (after Kumagai and Oba) uses a static permittivity of 14.2 to 20.0 by axis.", "The remaining notes are on the crystal's structure and ground state.", "The gap of an oxide of Zn, Cd, In or tetravalent Sn in r²SCAN is often half the real one."], "caution": "Some of these results are doubtful; see the notes after them.", "structure": {"cell": {"a": 5.939, "b": 15.535, "c": 6.136}, "sites": [["Ba", "8h", 0, 0.1191, 0.5057], ["In", "4a", 0, 0, 0], ["Ga", "4e", 0, 0.25, 0.0651], ["O", "4c", 0.25, 0.25, 0.25], ["O", "8g", 0.25, 0.0113, 0.25], ["O", "8h", 0, 0.1459, 0.9296]], "relaxed_in": "r²SCAN", "starting_structure": "a calculated one from the Materials Project"}, "values": {"host_band_gap_eV": 2.91, "stable_charges": [0, -1], "further_charges_may_be_stable": true, "transition_levels": [{"charges": "0/-1", "above_valence_band_eV": 0.32, "below_conduction_band_eV": 2.59, "kind": "hole localised at the defect"}], "formation_energy_with_fermi_level_at_valence_band_top_eV": {"+1": 2.37, "0": 1.42, "-1": 1.74}, "formation_energy_with_fermi_level_in_mid_gap_eV": 0.29, "growth_for_these_energies": {"favours_the_defect": "most", "chemical_potentials_from_elements_at_0_K_eV": {"K": -1.74, "Ba": -4.59}, "in_equilibrium_with": ["O₂ gas at 1000 K and 1 bar", "solid KGaO₂ from the Materials Project", "solid KInO₂ from the Materials Project"]}, "unpaired_electrons": {"0": 1, "-1": 0}, "capture_of_a_carrier": {"charge_before": 0, "captures": "electron", "zero_phonon_line_eV": 2.59, "relaxation_energy_eV": 0.82, "mean_phonon_energy_meV": 43, "huang_rhys_factor": 19.0, "classical_barrier_to_nonradiative_capture_eV": 0.94, "emission_peak_if_radiative_eV": 1.76, "emission_width_at_300_K_eV": 0.54}}, "ground_state": {"method": "r²SCAN", "program": "our DFT code", "energy_above_hull_meV_per_atom": 0, "magnetic_order": "none"}, "notes_on_the_results": {"notes": ["Aligned by the mean electrostatic potential, HSE06's valence-band top lies 0.60 eV below r²SCAN's, and its conduction-band bottom 0.23 eV above r²SCAN's, whose gap is 2.08 eV with the supercell's settings. Unless it is said below, a deep level stays put while those edges move, so its depth changes by that edge's shift.", "At the level (0/−1) the hole is localised on a single O (one with 3 Ba, 2 In and 1 K neighbours). Its energy is taken from the orbital that it empties, in the distorted cell with that orbital filled, since r²SCAN would spread it out, and moves with the valence-band top from r²SCAN to HSE06. It isn't known whether the defect can turn positive, since no starting structure put a second hole into the first one's distortion.", "At a charge of −1, it has 9 O at 2.67 to 3.13 Å, where Ba had 9 O at 2.63 to 3.02 Å. At a charge of 0 the defect has the localised hole. 55% of its orbital is on one O, with 28% in all on two more O nearby. The first O's 2 bonds to In, of 2.13 Å, lengthen by 0.07 Å, its 3 bonds to Ba, of 2.72 to 2.89 Å, lengthen by between 0.05 and 0.15 Å, and its bond to K, of 2.82 Å, hardly changes. Farther out, two O at 2.94 to 3.06 Å move most, by 0.13 to 0.16 Å.", "At a charge of 0 the defect can capture an electron from the conduction-band bottom, which frees 2.59 eV. The atoms then move, by 2.8 amu^½ Å in mass-weighted distance, and give 0.82 eV to phonons, so the emission peaks at 1.76 eV. Of that relaxation, 0.31 eV is the correction for the cell's size, mostly for the ions' polarisation beyond it. The motion and its forces are only those within the cell. By the forces that set off that motion, the phonons' mean energy is 43 meV, and so the Huang–Rhys factor is 19. That makes the band 0.44 eV wide at half its height in the cold, and 0.54 eV at 300 K. The two states' parabolas cross 0.94 eV up, which is the classical barrier to capture without light. Any error in HSE06's gap passes into these energies. Stiff modes rule the phonons' mean energy, so the Huang–Rhys factor is a lower bound. In our tests in GaN, this method's emission peaks were 0.15 to 0.9 eV too low.", "O₂ is taken as no richer than at 1000 K and 1 bar, and all else is at 0 K. With the Fermi level less than 1.16 eV below the conduction-band bottom its energy is below zero, so it would form until it had pushed the Fermi level back.", "Only the nearest neighbours are listed, so longer bonds may be left out. HSE06 often makes so wide a gap too narrow, by a few tenths of an eV or, in the widest, by over 2 eV, so levels may lie further from one edge or both than is given, and one just inside the true gap may be missed. The edges' error also passes into the formation energies of charged states, and of those with a shallow or localised carrier.", "The remaining notes are on the crystal's structure and ground state.", "The crystal's relaxation began in space group Ima2 with 18 atoms in the primitive cell, and ended within 0.03 Å of the higher symmetry of space group Imma."]}, "run_times": {"this_property": ["Our DFT code, r²SCAN single point, 2 runs (18 atoms): 20 s (32 k-points) and 43 s (144 k-points) on 4 vCPUs (AMD EPYC).", "Our DFT code, HSE06 single point (18 atoms, 32 k-points): 62 s on 16 vCPUs (AMD EPYC).", "Our DFT code, r²SCAN single point with band energies (18 atoms, 64 k-points, bands at 4 k-points): 27 s on 4 vCPUs (AMD EPYC).", "Our DFT code, r²SCAN DFPT Γ-point phonons, permittivity and Born charges with their ground state (18 atoms, 64 k-points, further k-points of its own for the field's response): 2.1 min on 16 vCPUs (Intel Xeon).", "pydefect, finite-size charge corrections, 27 runs: 2 to 4 s each on 4 vCPUs, summing to 79 s.", "Its runs, timed or not, include those on the perfect crystal, and any on an element, but not those behind its hull of competing phases."]}}